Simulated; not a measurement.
{"formula": "CsTlIrF6", "space_group": "P312", "property": "refractive index and optical absorption", "method": {"name": "r²SCAN by independent particles, moved to HSE06's gap, without excitons, local fields, phonons or spin–orbit coupling", "program": "dft", "known_error": "We have no test on magnets, and in our tests on 54 other crystals with direct gaps over 1.2 eV, it missed the refractive index measured below the gap by 3% on average."}, "notes": ["Spin–orbit coupling, which is left out, may change the gap and this spectrum.", "The onsets share the error of HSE06's gap. In our one test on a magnet of a 4d or 5d metal HSE06's gap was about 2 eV wider than the measured one, and in 44 magnetic insulators of 3d metals it missed by 0.7 eV on average.", "The remaining notes are on the crystal's structure and ground state.", "The ground state's two gaps alone don't show whether spin–orbit coupling has inverted the bands.", "The magnetic orders were compared without spin–orbit coupling, which is strong on Ir, and can change which is lowest.", "r²SCAN can choose the wrong magnetic order, or give one to a crystal that really has none."], "caution": "Some of these results are doubtful; see the notes after them.", "values": {"refractive_index_at_long_wavelengths": 1.6, "electronic_permittivity": 2.58, "refractive_index_at_589_nm": 1.42, "refractive_index_at_589_nm_by_polarisation": {"across c": 1.35, "along c": 1.56}, "birefringence_at_long_wavelengths": 0.091, "birefringence_at_589_nm": 0.217, "abbe_number": null, "onset_of_direct_absorption_at_1_per_μm_eV": 1.95, "onset_above_band_gap_eV": 0.0, "onset_of_direct_absorption_at_10_per_μm_eV": 1.96, "direct_absorption_at_589_nm_per_μm": 1.1, "efficiency_of_an_ideal_solar_cell_0.5_μm_thick_by_direct_absorption_percent": 10.5}, "structure": {"cell": {"a": 6.497, "c": 5.65}, "sites": [["Cs", "1a", 0, 0, 0], ["Tl", "1d", "1/3", "2/3", 0.5], ["Ir", "1f", "2/3", "1/3", 0.5], ["F", "6l", 0.4201, 0.0871, 0.697]], "relaxed_in": "r²SCAN", "starting_structure": "a calculated one from the Alexandria database"}, "ground_state": {"method": "r²SCAN", "program": "dft", "energy_above_hull_meV_per_atom": 59, "magnetic_order": "antiferromagnetic", "kind_of_order_is_decided_in_this_method": false}, "notes_on_the_results": {"notes": ["Every transition is moved up by 1.49 eV, which makes the least direct gap 1.95 eV, as in HSE06. That is also its band gap.", "The transition across r²SCAN's least direct gap is weak: its Kane energy 2|p|²/m is 0.01 eV, as a mean over polarisations (0.02 across c and 0.00 along c). No transition at that point up to 3.0 eV higher has a mean Kane energy of 1 eV. But absorption is strong just above that gap, so the transition across the least direct gap doesn't describe the edge.", "Some polarisation reaches 1 per μm at 1.95 eV, and each has done so by 3.11 eV. But they don't all reach it at once until 4.77 eV. By axis, it is first reached at 1.95 eV across c and 3.11 eV along c.", "Up to 9 eV, the mean ε₂, smoothed by 0.1 eV, has peaks of 0.92 at 4.2 eV, 1.9 at 5.9 eV, 0.73 at 7.1 eV and 3.4 at 8.8 eV.", "Light of 589 nm lies above the direct gap, so the index there is the real part of a complex one, which we haven't tested and which can change fast with the wavelength. The mean index doesn't rise from 656 nm to 486, where it is 1.92 and 1.52, so it has no Abbe number.", "Sunlight (AM1.5G) offers 15.7 mA/cm² above the band gap of 1.95 eV, of which a film 500 nm thick on a mirror, with no reflection at its front, absorbs 7.0. With only the radiative loss of a perfect absorber with that gap, a film's efficiency would be 10.5%. That is as uncertain as the absorption near the edge.", "The shift exceeds the gap that it corrects, so the strength of the absorption near the edge is uncertain. Where that absorption is strong, the index is uncertain too, even at long wavelengths. In a magnet one shift for all transitions is crude, and those within an ion's own shell, which colour many such crystals, are missing. With Tl, spin–orbit coupling could lower the edge by anything from almost nothing to about 1.2 eV, and no value from this spectrum is corrected for that. If p, d or f levels of Tl and Ir form a band edge, spin–orbit coupling mixes them, which can brighten a weak or forbidden transition, though not one that parity forbids, and can shrink the spread between polarisations.", "The remaining notes are on the crystal's structure and ground state.", "The magnetic order is undecided, since the lowest states are too close to rank with confidence.", "Without a U, the gap in r²SCAN of a compound with moments on an open d shell can be several times too narrow.", "Spin–orbit coupling takes the ground state's largest spin moment from 0.51 to 0.30 μB."]}, "run_times": {"this_property": ["HSE06 single point with band energies (18 atoms, 32 k-points, bands at 2 k-points, spin-polarised): 3.5 min on 16 vCPUs (Intel Xeon).", "r²SCAN single point with independent-particle optics (18 atoms, 144 k-points, 168 bands, k·p interpolation between the k-points, spin-polarised): 89 s on 16 vCPUs (Intel Xeon).", "r²SCAN single point with independent-particle optics (18 atoms, 144 k-points, 1 k-point for the optics, 33 empty bands, spin-polarised): 2.3 min on 16 vCPUs (Intel Xeon).", "Together these used 2.0 vCPU-hours."]}}